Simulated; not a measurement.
{"formula": "CaH2Cl6", "space_group": "C2/c", "property": "relaxed structure and formation energy", "method": {"name": "r²SCAN+rVV10", "program": "dft", "known_error": "On molecular and organic crystals with hydrogen in our tests, none with a Hubbard U, it put 14 formation energies 0.1 eV per atom below their measured enthalpies, and made volumes 5% too small, on average. Its competing phases and elements may have used any of our builds. Put on one zero, their energies agreed within 0.13 meV per atom in nine of ten, but about one magnetic run in fifty ended in another state."}, "notes": ["The hull is built from a list of measured and predicted phases of these elements, in the same method. Most of those were relaxed by a learned potential and then loosely by DFT, which in a few left the potential's cell as it was.", "The formation energy leaves out zero-point energy, which matters with so much hydrogen.", "A label such as Cl1 counts that element's sites, in the structure's order.", "The formation energy is relative to fcc Ca, H₂ molecules and Cl₂ molecules.", "The gap of a halide in r²SCAN+rVV10 is typically 25 to 35% too narrow, by our tests."], "caution": "Some of these results are doubtful; see the notes after them.", "structure": {"cell": {"a": 10.31, "b": 11.773, "c": 7.662, "beta": 104.02}, "sites": [["Ca", "4e", 0, 0.0571, 0.25], ["H", "8f", 0.2272, 0.2881, 0.2576], ["Cl", "8f", 0.0902, 0.4784, 0.481], ["Cl", "8f", 0.1387, 0.0912, 0.5942], ["Cl", "8f", 0.1393, 0.2339, 0.132]], "relaxed_in": "r²SCAN+rVV10", "before_relaxation": {"source": "a calculated one from the Alexandria database", "space_group": "C2/c", "cell": {"a": 11.083, "b": 11.762, "c": 8.008, "beta": 106.34}, "sites": [["Ca", "4e", 0, 0.0576, 0.25], ["H", "8f", 0.2452, 0.2926, 0.2822], ["Cl", "8f", 0.0719, 0.4557, 0.5744], ["Cl", "8f", 0.123, 0.0921, 0.5933], ["Cl", "8f", 0.1697, 0.2231, 0.1668]]}}, "values": {"formation_energy_eV_per_atom": -1.209, "energy_above_hull_meV_per_atom": 54, "cohesive_energy_eV_per_atom": 2.85, "band_gap_eV": 3.41, "gap_is_direct": true, "least_direct_gap_eV": 3.41, "density_g_per_cm3": 1.88, "volume_Å3_per_atom": 25.06, "magnetic_order": "none", "dimensions_of_bonding": 1, "is_polar": false, "nearest_neighbours_Å": {"H–Cl": 1.32, "Cl–Cl": 2.02, "Ca–Cl": 2.71}, "neighbours": {"Ca": "6 Cl (4 at 2.71 and 2 at 2.80 Å) [CaCl₆ octahedron, angles 76 to 108°]", "H": "1 Cl at 1.32 Å, facing 1 Cl at 2.11 Å (Cl–H···Cl 165°)", "Cl1": "1 Cl at 2.02 Å", "Cl2": "1 H at 2.11 Å (bonded to another atom) and 2 Ca at 2.71 Å (Ca–Cl–Ca 97°)", "Cl3": "1 H at 1.32 Å and 1 Ca at 2.80 Å"}, "lowest_mixture_of_other_formulas": [{"formula": "HCl", "space_group": "Cmc2_1", "share_of_atoms": 0.444, "formation_energy_eV_per_atom": -0.632, "structure_is_from": "the Materials Project"}, {"formula": "CaCl2", "space_group": "Pbca", "share_of_atoms": 0.333, "formation_energy_eV_per_atom": -2.808, "structure_is_by_analogy": true}, {"formula": "Cl2", "space_group": "Cmce", "share_of_atoms": 0.222, "formation_energy_eV_per_atom": -0.207, "structure_is_from": "the Materials Project"}], "energy_above_that_mixture_meV_per_atom": 54}, "notes_on_the_results": {"notes": ["DFT reaches this structure both by itself and after a learned potential has taken the relaxation's first steps. No distortion of lower symmetry was looked for, except any that an order of spins or orbitals brings, so the crystal may be unstable against one.", "The crystal's relaxation moved far from the starting structure.", "Through its 6 Cl, Ca shares edges with 2 Ca.", "The strongest bonds, judged by their lengths, form chains and separate Cl₂ groups, and the shortest contact between those is H–Cl at 2.11 Å. That joins two of one kind of part, and not parts of different kinds. Between atoms other than H it is Cl–Cl at 3.10 Å.", "The CaCl₂ in the mixture lies 10 meV per atom below a measured form, which is in space group Pnnm (COD 1011280).", "Another structure of this formula, one from Alexandria in space group C2/c too but with its atoms arranged differently, lies 13 meV per atom above the crystal.", "No moments survive from a start with parallel spins.", "The band gap is direct, at Γ."]}, "run_times": {"relaxation_and_ground_state": ["The learned potential PET-MAD, first guess at the structure, which DFT may not use (18 atoms): 8 s on 4 vCPUs (AMD EPYC).", "r²SCAN+rVV10 single point, 2 runs (18 atoms, 24 k-points, spin-polarised): 20 to 22 s each on 16 vCPUs (AMD EPYC).", "r²SCAN+rVV10 relaxation, 5 runs (18 atoms): from 4 s (24 k-points, 2 steps) to 28 s (24 k-points, 17 steps) on 16 vCPUs (Intel Xeon), summing to 54 s.", "r²SCAN+rVV10 single point with band energies, 2 runs (18 atoms, 24 k-points): 6 s (bands at 44 k-points) and 6 s (bands at 29 k-points) on 16 vCPUs (Intel Xeon).", "Together these used 29 vCPU-minutes."]}}